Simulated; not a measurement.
{"formula": "SrPtIn3", "space_group": "I4mm", "property": "relaxed structure and formation energy", "method": {"name": "r²SCAN", "program": "our DFT code", "known_error": "On alloys and other crystals with few anions or none in our tests, it missed measured formation enthalpies by 0.05 eV per atom and volumes by 1.5% on average. Its competing phases and elements may have used any of our builds. Put on one zero, their energies agreed within 0.13 meV per atom in nine of ten, but about one magnetic run in fifty ended in another state."}, "notes": ["A learned potential took the relaxation's first steps, and DFT finished it. No distortion of lower symmetry was looked for, except any that an order of spins or orbitals brings, so the crystal may be unstable against one.", "The values with spin–orbit coupling rest on a further run, with no atom moved. All the others leave it out. In our tests on six compounds, our DFT code and VASP differed by 0.01 eV per atom on average in the coupling's effect on the formation energy.", "The hull is built from a list of measured and predicted phases of these elements, in the same method. Most of those were relaxed by a learned potential and then loosely by DFT, which in a few left the potential's cell as it was.", "In our tests the cohesive energies of 22 transition metals missed by 0.4 eV per atom on average, and a compound carries its elements' errors in proportion.", "The states at the Fermi level are averaged over about 0.1 eV.", "A label such as In1 counts that element's sites, in the structure's order.", "The formation energy is relative to fcc Sr (ferromagnetic in r²SCAN, unlike the real metal; the moments lower that metal by about 8 meV per Sr atom), fcc Pt and tetragonal In."], "structure": {"cell": {"a": 4.642, "c": 11.925}, "sites": [["Sr", "2a", 0, 0, 0], ["Pt", "2a", 0, 0, 0.384], ["In", "2a", 0, 0, 0.605], ["In", "4b", 0, 0.5, 0.2651]], "relaxed_in": "r²SCAN", "before_relaxation": {"source": "a calculated one from the Alexandria database", "space_group": "I4mm", "cell": {"a": 4.649, "c": 12.183}, "sites": [["Sr", "2a", 0, 0, 0], ["Pt", "2a", 0, 0, 0.389], ["In", "2a", 0, 0, 0.6071], ["In", "4b", 0, 0.5, 0.2682]]}}, "values": {"formation_energy_eV_per_atom": -0.656, "energy_above_hull_meV_per_atom": 33, "cohesive_energy_eV_per_atom": 3.59, "band_gap_eV": 0.0, "states_at_fermi_level_per_eV_per_atom": 0.42, "unenhanced_sommerfeld_coefficient_mJ_per_K2_per_mol_of_atoms": 0.99, "density_g_per_cm3": 8.1, "volume_Å3_per_atom": 25.7, "magnetic_order": "none", "formation_energy_with_spin_orbit_eV_per_atom": -0.644, "band_gap_with_spin_orbit_eV": 0.0, "states_at_fermi_level_with_spin_orbit_per_eV_per_atom": 0.42, "dimensions_of_bonding": 3, "is_polar": true, "nearest_neighbours_Å": {"Pt–In": 2.64, "Sr–In": 3.51}, "neighbours": {"Sr": "12 In (4 at 3.51, 4 at 3.64 and 4 at 3.92 Å) and 4 Pt at 3.56 Å", "Pt": "5 In (1 at 2.64 and 4 at 2.72 Å) and 4 Sr at 3.56 Å", "In1": "1 Pt at 2.64 Å, 4 In at 3.01 Å and 4 Sr at 3.51 Å", "In2": "2 Pt at 2.72 Å (117° apart), 6 In (2 at 3.01 and 4 at 3.28 Å) and 4 Sr (2 at 3.64 and 2 at 3.92 Å) [distorted cuboctahedron]"}, "lowest_mixture_of_other_formulas": [{"formula": "SrPtIn4", "space_group": "Cmcm", "share_of_atoms": 0.6, "formation_energy_eV_per_atom": -0.616, "structure_is_from": "the Materials Project"}, {"formula": "SrPtIn2", "space_group": "Cmcm", "share_of_atoms": 0.4, "formation_energy_eV_per_atom": -0.8, "structure_is_from": "the Materials Project"}], "energy_above_that_mixture_meV_per_atom": 33}, "notes_on_the_results": {"notes": ["Another structure of this formula, one from Alexandria in space group Pnma, lies 3 meV per atom below the crystal, which counts as a tie, and its volume is about 3% smaller.", "No moments survive from a start with parallel spins."]}, "run_times": {"relaxation_and_ground_state": ["The learned potential PET-MAD, first guess at the structure, which DFT may not use (5 atoms): 15 s on 4 vCPUs (AMD EPYC).", "Our DFT code, r²SCAN single point, 4 runs (5 atoms): from 11 s (243 k-points, light settings) to 17 s (864 k-points) on 4 vCPUs (Intel Xeon), summing to 52 s.", "Our DFT code, r²SCAN relaxation (5 atoms, 288 k-points, 6 steps): 24 s on 4 vCPUs (Intel Xeon).", "Our DFT code, r²SCAN single point with band energies (5 atoms, 400 k-points, bands at 153 k-points): 27 s on 4 vCPUs (Intel Xeon).", "Our DFT code, r²SCAN single point with density of states (5 atoms, 147 k-points, 1,176-point k-mesh for the density of states): 14 s on 4 vCPUs (Intel Xeon).", "Our DFT code, r²SCAN+SOC single point with density of states (5 atoms, 147 k-points, 1,176-point k-mesh for the density of states): 21 s on 16 vCPUs (Intel Xeon).", "Together these used 14 vCPU-minutes."]}}